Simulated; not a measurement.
{"step": "SiClCH3* → CH3* + SiCl*", "face": "ZrSi₂(021)", "about": "Part of a network of reactions for the thermal atomic layer deposition of ZrSi2 on itself. The slab was cut from the crystal at rev-vdW-DF2's lattice (a = 3.698, b = 14.789, c = 3.674 Å), and is 8.9 Å thick, with its lowest 56% of atoms held and Si outermost. In rev-vdW-DF2 it had the lowest surface energy, by only 2.8%, of 36 endings of 9 low-index faces that aren't polar, each in its smallest cell, at chemical potentials midway between those of the film's equilibria with its two neighbouring solids. In rev-vdW-DF2's tests of this slab with Cl, CO and an adatom, a finer k-mesh than the energies' moved an energy of adsorption by up to 0.02 eV (1.3%), a wider cell (where the site was the same) by 0.03 eV (2.3%), and more held layers by 0.10 eV (7.1%), where the percentages are of those energies' mean size. By rev-vdW-DF2's static energies this ending would take up more Si even at the film's Si-poor limit, so a lone fragment here binds to a face that would probably be partly covered.", "method": "Plane-wave PAW DFT in our DFT code. rev-vdW-DF2 made the structures and vibrations, from starts that learned potentials proposed, and r²SCAN+rVV10, optB88-vdW and RPBE are single points on those structures. optB88-vdW is close kin to rev-vdW-DF2, so their agreement shows little, and RPBE has no dispersion, so it binds large fragments too weakly. A star marks what is adsorbed. Each fragment is alone in its cell on a clean face, where a film that grows is crowded and rough. Energies are electronic, with no zero-point energy unless they say so. The slab is Zr18Si36, with its lowest 30 atoms held, in a cell of 0.92 nm² by 25 Å, with a dipole correction. Its k-mesh is 2×2 shifted for structures and 3×3 for energies, which are extrapolated from a Gaussian smearing of 0.2 eV. Each energy had a search for lower electronic states. rev-vdW-DF2's also tested for a magnet, and the other methods have spin only where it found one. Wavenumbers are with the slab held still, so by the reduced mass the stretch of a bond to one of its atoms is too low, by up to about half where that atom is much the lighter. Reactants and products are each at their lowest found, and apart, from runs that aren't among those timed here. Atoms count as bonded within 1.22 times the sum of their covalent radii plus 0.1 Å, and hollows of different stacking aren't told apart.", "search": "The learned potential PET-MAD began 18 scans and 40 guesses with the bonds half made, and refined the lowest, which it also tried at 24 other places. Another learned potential climbed from 32 copies of the lowest tops. DFT tried 3 of the lowest paths, and a lower one may exist. Moves between sites and conformers are taken to be faster than the step. One calculator jumped between all these structures, which is the likely cause of any warning on its trajectory's energy.", "known_errors": ["Against 15 barriers of small molecules on Ru, Rh, Ir and NiAl, derived from measurements (three are those of functionals that match molecular beams, one of them RPBE), the mean absolute error was 0.41 eV (46% of the mean size) in rev-vdW-DF2, 0.50 (55%) in r²SCAN+rVV10, 0.35 (39%) in optB88-vdW and 0.16 (18%) in RPBE. On average rev-vdW-DF2 put the 7 from the gas 0.56 eV (77%) too low, the 5 splittings on the surface 0.29 eV (31%) too low and the 3 recombinations 0.28 eV (22%) too high. In rev-vdW-DF2, 29 differences between them of over 0.2 eV (0.87 on average) were 58% off, and 86% had the right sign. So rev-vdW-DF2 missed our pass mark (0.2 eV and 25%, with differences under 50% off and 85% right in sign). RPBE met it. Trends between faces are barely tested. No measured case had a halogen, a precursor or a large ligand, or was on Mo or a silicide.", "A random 162 steps were searched again on PET-MAD alone, about three times as hard and from another seed. In rev-vdW-DF2 its top was over 0.1 eV lower (about 14% of a typical barrier) in 24, and that much higher in 11. Only 10 of the lower ones were converged saddles that lead to the products, and those were at most 0.5 eV lower.", "As a test of the program alone, VASP made r²SCAN+rVV10 single points on the same structures for 1099 steps of smaller fragments without spin. Its barriers differed from our DFT code's by a mean 0.004 eV (0.6% of their mean size), and by at most 0.03."], "outcome": "The top is a saddle that was converged on DFT's forces, with a negative curvature along its mode. DFT relaxations from its two sides gave the structures before and after it. Those could stop at 0.05 eV/Å, so either may be a shelf and no true minimum.", "top_above_the_reactants_eV": {"rev-vdW-DF2": 1.35, "r²SCAN+rVV10": 1.46, "optB88-vdW": 1.41, "RPBE": 1.42, "range": "0.11 eV, 8% of their mean size (0.11 eV without RPBE)"}, "reaction_energy_eV": {"rev-vdW-DF2": -0.55, "r²SCAN+rVV10": -0.6, "optB88-vdW": -0.45, "RPBE": -0.49, "range": "0.15 eV, 29% of their mean size (0.15 eV without RPBE)", "signs": "agree"}, "rates": {"about": "By transition-state theory, at kT/h over the highest in free energy of the top and the two sides, with no tunnelling, diffusion or count of equivalent paths. Where two fragments meet, a constant is per site, and is to be multiplied by both coverages. The adsorbate's atoms vibrate harmonically on a rigid slab, with imaginary modes and those under 50 cm⁻¹ raised to that, which understates the entropy of what is loosely bound.", "°C": [200, 300, 400], "forward": {"rev-vdW-DF2_zero_point_change_to_the_top_eV": -0.04, "rev-vdW-DF2_prefactor_over_the_top_at_300_°C_per_s": "2.2e+12", "log10_rate_constant_per_s": {"rev-vdW-DF2": [-1.7, 0.8, 2.5], "r²SCAN+rVV10": [-2.8, -0.1, 1.8], "optB88-vdW": [-2.3, 0.3, 2.1], "RPBE": [-2.4, 0.2, 2.0], "range": [1.1, 0.9, 0.7], "range_without_RPBE": [1.1, 0.9, 0.7]}}, "backward": {"rev-vdW-DF2_zero_point_change_to_the_top_eV": -0.02, "rev-vdW-DF2_prefactor_over_the_top_at_300_°C_per_s": "3.3e+12", "log10_rate_constant_per_s": {"rev-vdW-DF2": [-7.6, -4.1, -1.6], "r²SCAN+rVV10": [-9.2, -5.4, -2.7], "optB88-vdW": [-7.2, -3.7, -1.3], "RPBE": [-7.6, -4.1, -1.6], "range": [2.0, 1.7, 1.4], "range_without_RPBE": [2.0, 1.7, 1.4]}}}, "in_rev-vdW-DF2": {"apart": {"SiClCH3*": "Si to 2 Si and 1 Zr", "CH3*": "C to 1 Si and 1 Zr; H to 1 Zr", "SiCl*": "Si to 3 Si and 2 Zr"}, "along_the_path": {"before": {"eV_against_the_top_on_the_structures_mesh": -1.29, "parting_C1–Si5_Å": 1.88, "bonded": "Si to 2 Si and 2 Zr; Cl to 1 Zr"}, "top": {"eV_against_the_top_on_the_structures_mesh": 0.0, "parting_C1–Si5_Å": 2.25, "bonded": "C to 1 Si; Si to 2 Si and 1 Zr"}, "after": {"eV_against_the_top_on_the_structures_mesh": -1.15, "parting_C1–Si5_Å": 3.08, "bonded": "C to 1 Si and 1 Zr; H to 1 Zr; Si to 2 Si and 2 Zr"}}, "at_the_top": {"bonds_to_the_slab_Å": {"C1–Si(s)": [2.15], "Si5–Si(s)": [2.36, 2.45], "Si5–Zr(s)": [2.63]}, "own_bonds_Å": {"C1–H2": 1.11, "C1–H3": 1.11, "C1–H4": 1.1, "C1–Si5": 2.25, "Si5–Cl6": 2.1}, "bader_charge_e": -0.54, "bader_charges_e": {"C1": -0.71, "H2": 0.07, "H3": 0.06, "H4": 0.05, "Si5": 0.72, "Cl6": -0.73}, "work_function_eV": {"clean": 4.95, "with_it": 4.69}, "d_band_centre_of_the_bonded_atoms_when_clean_eV": 1.29, "largest_move_of_a_slab_atom_Å": 0.17, "wavenumbers_cm-1": "211i 57 71 134 147 232 272 292 361 502 599 709 1192 1355 1369 2862 2918 3034", "structure_Å": "C1 0.00 0.00 1.58; H2 0.07 1.06 1.26; H3 0.89 -0.11 2.23; H4 -0.91 -0.15 2.18; Si5 0.63 -2.09 1.04; Cl6 0.34 -2.75 3.02; Si(s) -0.34 -0.44 -0.49; Zr(s) 0.21 -3.11 -1.35; Si(s) 2.78 -2.46 0.14"}}, "run_times": ["a search for a fragment's poses with the learned potential PET-MAD (60 atoms): 276 s on 16 vCPUs (AMD EPYC).", "a search for a step's saddles with the learned potential PET-MAD (60 atoms): 246 s on 16 vCPUs (AMD EPYC).", "rev-vdW-DF2 search for a saddle and its ends in our DFT code, with the learned potential PET-MAD choosing the steps (60 atoms): 403 s on 16 vCPUs (AMD EPYC).", "rev-vdW-DF2 relaxation of a slab in our DFT code (54 atoms): 18 s on 16 vCPUs (AMD EPYC).", "rev-vdW-DF2 single point on a slab in our DFT code, with a search for lower electronic states, 3 runs (54 to 60 atoms): 11 to 146 s each on 16 vCPUs (AMD EPYC).", "r²SCAN+rVV10 single point on a slab in our DFT code, with a search for lower electronic states, 2 runs (54 to 60 atoms): 105 to 210 s each on 16 vCPUs (Intel Xeon).", "optB88-vdW single point on a slab in our DFT code, with a search for lower electronic states, 2 runs (54 to 60 atoms): 36 to 50 s each on 16 vCPUs (AMD EPYC, Intel Xeon).", "RPBE single point on a slab in our DFT code, with a search for lower electronic states, 2 runs (54 to 60 atoms): 16 to 22 s each on 16 vCPUs (AMD EPYC).", "searches for saddles and their ends with a learned potential, and not DFT (60 atoms): 26 s on one shared H100.", "rev-vdW-DF2 force constants of an adsorbate by finite differences in our DFT code (60 atoms): 253 s on 16 vCPUs (AMD EPYC)."]}